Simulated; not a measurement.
{"material": "amorphous Ge₀.₅Hf₀.₅O₁.₄₅N₀.₃₆ on GaN", "family": "amorphous insulators on GaN and silicon carbide", "design": {"channel": "GaN", "host": "Hf", "guest": "Ge", "share": 0.5, "nitrogen": 0.2}, "what": "one periodic stack of amorphous Ge₀.₅Hf₀.₅O₁.₄₅N₀.₃₆ and GaN(0001), with two interfaces", "formula": "Ga120Hf20Ge20H18N136O65", "method": "Quenched from the melt with the learned potential PET-MAD, and partly relaxed in r²SCAN with the channel's inner planes held. The barriers use this stack's line-up, HSE06 edges for the channel, and dielectric-dependent PBE0 edges for the vibrating glass. The channel is two mirrored halves, whose backs are capped with hydrogen and face each other across a gap.", "check_against_measurements": {"summary": "Barriers for holes were compared with 18 photoemission values from three groups, mostly of simple oxides on GaN. A change of insulator within one group's values was 0.63 eV off, against 1.03 eV for predicting no change, but among the metal oxides alone it was hardly better than predicting no change. Barriers for electrons failed the same check (1.6 eV off, no better than no change), and oxynitrides, the interface's own dipole and the other properties are unchecked.", "properties": {"barrier for holes": {"bar": "missed, with an error in a change of 0.63 eV, where 0.5 was allowed and predicting no change gives 1.03", "least_change_taken_as_resolved": "0.65 eV"}}, "failed": {"barrier for electrons": "an error in a change of 1.63 eV, against a bar of 0.50 and 1.60 for predicting no change"}}, "known_limit": "Against 12 measured cases on GaN and SiC, ten of this method's conduction edges were within about 0.8 eV, as often high as low. MgO's was about 3 eV too low, and that of an oxide of Al and Ti 1.5 eV too high. So a change in the barrier for electrons between insulators was no better than predicting none.", "caveats": ["By our own rule, a cell is partly crystallised if its cations' strongest Bragg peak is over half a perfect crystal's. Glassy ones have 0.15 to 0.4 of it, and some lie between.", "The hybrid's gaps of these glasses can miss those of real films by about 2 eV either way. Silica's is 9.9 eV against a measured 8.9 (Afanas'ev and Stesmans, 2000), and MgO's barriers on GaN are 2.3 eV for holes and 0.1 for electrons, against a measured 1.2 and 2.8 (Supardan and colleagues, 2019)."], "against_photoemission": "This very pair wasn't compared. In the check's HfO₂ on GaN, the barrier for holes is 0.31 eV above the median of 2 series of measurements (whose values span 1.3 eV). Nitrogen moves the valence edge, and this design may miss by another amount.", "quench_ps": 13.8, "partly_crystallised": false, "strongest_bragg_peak_of_the_cations": 0.179, "barriers_ev": {"electrons": 0.92, "holes": 0.968}, "r2scan_gap_at_one_k_point_ev": 2.095, "largest_force_left_ev_angstrom": 0.088, "structure_from_learned_potential": {"lattice_angstrom": [[9.567, 5.524, 0.0], [-9.567, 5.524, 0.0], [0.0, 0.0, 47.327]], "sites_fractional": [["Ga", 0.0059, 0.5015, 0.5911], ["Ga", 0.172, 0.8368, 0.59], ["Ga", 0.0086, 0.0032, 0.595], ["Ga", 0.1705, 0.3341, 0.5943], ["Ga", 0.3356, 0.6719, 0.5932], ["Ga", 0.3385, 0.1729, 0.593], ["Ga", 0.5048, 0.5051, 0.5894], ["Ga", 0.6721, 0.8388, 0.5923], ["Ga", 0.5015, 0.0021, 0.5951], ["Ga", 0.6717, 0.3381, 0.595], ["Ga", 0.8427, 0.6718, 0.5903], ["Ga", 0.8349, 0.1654, 0.5954], ["N", 0.1697, 0.6685, 0.578], ["N", 0.3411, 0.0066, 0.5789], ["N", 0.17, 0.17, 0.5791], ["N", 0.3363, 0.5052, 0.5791], ["N", 0.5039, 0.8373, 0.58], ["N", 0.5072, 0.3374, 0.5794], ["N", 0.6731, 0.6724, 0.5784], ["N", 0.8412, 0.0026, 0.5802], ["N", 0.6685, 0.1698, 0.5813], ["N", 0.8369, 0.4998, 0.579], ["N", 0.0061, 0.8386, 0.5781], ["N", 0.0013, 0.3312, 0.5803], ["Ga", 0.1672, 0.6669, 0.5373], ["Ga", 0.3355, 0.0018, 0.538], ["Ga", 0.1664, 0.1666, 0.5384], ["Ga", 0.3325, 0.5003, 0.538], ["Ga", 0.5003, 0.834, 0.5384], ["Ga", 0.5011, 0.3328, 0.538], ["Ga", 0.6676, 0.668, 0.5374], ["Ga", 0.8353, 0.0007, 0.5388], ["Ga", 0.6669, 0.167, 0.5393], ["Ga", 0.8331, 0.4991, 0.5378], ["Ga", 0.001, 0.835, 0.5375], ["Ga", 0.9998, 0.3319, 0.5387], ["N", 0.0, 0.5, 0.5244], ["N", 0.1667, 0.8333, 0.5244], ["N", 0.0, 0.0, 0.5244], ["N", 0.1667, 0.3333, 0.5244], ["N", 0.3333, 0.6667, 0.5244], ["N", 0.3333, 0.1667, 0.5244], ["N", 0.5, 0.5, 0.5244], ["N", 0.6667, 0.8333, 0.5244], ["N", 0.5, 0.0, 0.5244], ["N", 0.6667, 0.3333, 0.5244], ["N", 0.8333, 0.6667, 0.5244], ["N", 0.8333, 0.1667, 0.5244], ["Ga", 0.0, 0.5, 0.4831], ["Ga", 0.1667, 0.8333, 0.4831], ["Ga", 0.0, 0.0, 0.4831], ["Ga", 0.1667, 0.3333, 0.4831], ["Ga", 0.3333, 0.6667, 0.4831], ["Ga", 0.3333, 0.1667, 0.4831], ["Ga", 0.5, 0.5, 0.4831], ["Ga", 0.6667, 0.8333, 0.4831], ["Ga", 0.5, 0.0, 0.4831], ["Ga", 0.6667, 0.3333, 0.4831], ["Ga", 0.8333, 0.6667, 0.4831], ["Ga", 0.8333, 0.1667, 0.4831], ["N", 0.1667, 0.6667, 0.4696], ["N", 0.3333, 1.0, 0.4696], ["N", 0.1667, 0.1667, 0.4696], ["N", 0.3333, 0.5, 0.4696], ["N", 0.5, 0.8333, 0.4696], ["N", 0.5, 0.3333, 0.4696], ["N", 0.6667, 0.6667, 0.4696], ["N", 0.8333, 1.0, 0.4696], ["N", 0.6667, 0.1667, 0.4696], ["N", 0.8333, 0.5, 0.4696], ["N", 0.0, 0.8333, 0.4696], ["N", 1.0, 0.3333, 0.4696], ["Ga", 0.1667, 0.6667, 0.4282], ["Ga", 0.3333, 1.0, 0.4282], ["Ga", 0.1667, 0.1667, 0.4282], ["Ga", 0.3333, 0.5, 0.4282], ["Ga", 0.5, 0.8333, 0.4282], ["Ga", 0.5, 0.3333, 0.4282], ["Ga", 0.6667, 0.6667, 0.4282], ["Ga", 0.8333, 1.0, 0.4282], ["Ga", 0.6667, 0.1667, 0.4282], ["Ga", 0.8333, 0.5, 0.4282], ["Ga", 0.0, 0.8333, 0.4282], ["Ga", 1.0, 0.3333, 0.4282], ["N", 0.0, 0.5, 0.4147], ["N", 0.1667, 0.8333, 0.4147], ["N", 0.0, 0.0, 0.4147], ["N", 0.1667, 0.3333, 0.4147], ["N", 0.3333, 0.6667, 0.4147], ["N", 0.3333, 0.1667, 0.4147], ["N", 0.5, 0.5, 0.4147], ["N", 0.6667, 0.8333, 0.4147], ["N", 0.5, 0.0, 0.4147], ["N", 0.6667, 0.3333, 0.4147], ["N", 0.8333, 0.6667, 0.4147], ["N", 0.8333, 0.1667, 0.4147], ["Ga", 0.0, 0.5, 0.3733], ["Ga", 0.1667, 0.8333, 0.3733], ["Ga", 0.0, 0.0, 0.3733], ["Ga", 0.1667, 0.3333, 0.3733], ["Ga", 0.3333, 0.6667, 0.3733], ["Ga", 0.3333, 0.1667, 0.3733], ["Ga", 0.5, 0.5, 0.3733], ["Ga", 0.6667, 0.8333, 0.3733], ["Ga", 0.5, 0.0, 0.3733], ["Ga", 0.6667, 0.3333, 0.3733], ["Ga", 0.8333, 0.6667, 0.3733], ["Ga", 0.8333, 0.1667, 0.3733], ["N", 0.1667, 0.6667, 0.3598], ["N", 0.3333, 1.0, 0.3598], ["N", 0.1667, 0.1667, 0.3598], ["N", 0.3333, 0.5, 0.3598], ["N", 0.5, 0.8333, 0.3598], ["N", 0.5, 0.3333, 0.3598], ["N", 0.6667, 0.6667, 0.3598], ["N", 0.8333, 1.0, 0.3598], ["N", 0.6667, 0.1667, 0.3598], ["N", 0.8333, 0.5, 0.3598], ["N", 0.0, 0.8333, 0.3598], ["N", 1.0, 0.3333, 0.3598], ["H", 0.3333, 1.0, 0.3383], ["H", 0.1667, 0.1667, 0.3383], ["H", 0.3333, 0.5, 0.3383], ["H", 0.5, 0.8333, 0.3383], ["H", 0.6667, 0.6667, 0.3383], ["H", 0.6667, 0.1667, 0.3383], ["H", 0.8333, 0.5, 0.3383], ["H", 0.0, 0.8333, 0.3383], ["H", 1.0, 0.3333, 0.3383], ["Ga", 0.002, 0.5038, 0.9989], ["Ga", 0.1674, 0.8363, 1.0], ["Ga", 0.0049, 0.0017, 0.0014], ["Ga", 0.1615, 0.3317, 0.0012], ["Ga", 0.3282, 0.6678, 0.002], ["Ga", 0.3415, 0.1751, 0.9978], ["Ga", 0.4973, 0.5056, 0.9993], ["Ga", 0.6655, 0.8353, 0.0033], ["Ga", 0.4988, 0.004, 0.9984], ["Ga", 0.6725, 0.3357, 0.9993], ["Ga", 0.8302, 0.6697, 0.9994], ["Ga", 0.8303, 0.167, 0.0007], ["N", 0.1655, 0.6713, 0.0143], ["N", 0.3324, 0.0044, 0.0127], ["N", 0.1726, 0.1706, 0.0134], ["N", 0.3296, 0.5004, 0.0138], ["N", 0.4967, 0.8366, 0.0143], ["N", 0.5055, 0.3415, 0.0125], ["N", 0.6637, 0.6664, 0.0142], ["N", 0.8358, 0.0004, 0.0143], ["N", 0.6633, 0.1654, 0.0137], ["N", 0.8353, 0.5059, 0.0131], ["N", 0.0002, 0.8329, 0.0134], ["N", 0.9973, 0.3349, 0.014], ["Ga", 0.166, 0.667, 0.0551], ["Ga", 0.3335, 0.0008, 0.0542], ["Ga", 0.1685, 0.1674, 0.0547], ["Ga", 0.3333, 0.4998, 0.055], ["Ga", 0.4991, 0.8343, 0.0552], ["Ga", 0.5011, 0.3344, 0.0541], ["Ga", 0.6663, 0.6656, 0.0551], ["Ga", 0.8341, 0.0005, 0.0553], ["Ga", 0.6657, 0.1662, 0.0547], ["Ga", 0.8338, 0.5009, 0.0542], ["Ga", 0.0, 0.8326, 0.0548], ["Ga", 0.9995, 0.3339, 0.0549], ["N", 0.0, 0.5, 0.0684], ["N", 0.1667, 0.8333, 0.0684], ["N", 0.0, 0.0, 0.0684], ["N", 0.1667, 0.3333, 0.0684], ["N", 0.3333, 0.6667, 0.0684], ["N", 0.3333, 0.1667, 0.0684], ["N", 0.5, 0.5, 0.0684], ["N", 0.6667, 0.8333, 0.0684], ["N", 0.5, 0.0, 0.0684], ["N", 0.6667, 0.3333, 0.0684], ["N", 0.8333, 0.6667, 0.0684], ["N", 0.8333, 0.1667, 0.0684], ["Ga", 0.0, 0.5, 0.1098], ["Ga", 0.1667, 0.8333, 0.1098], ["Ga", 0.0, 0.0, 0.1098], ["Ga", 0.1667, 0.3333, 0.1098], ["Ga", 0.3333, 0.6667, 0.1098], ["Ga", 0.3333, 0.1667, 0.1098], ["Ga", 0.5, 0.5, 0.1098], ["Ga", 0.6667, 0.8333, 0.1098], ["Ga", 0.5, 0.0, 0.1098], ["Ga", 0.6667, 0.3333, 0.1098], ["Ga", 0.8333, 0.6667, 0.1098], ["Ga", 0.8333, 0.1667, 0.1098], ["N", 0.1667, 0.6667, 0.1233], ["N", 0.3333, 1.0, 0.1233], ["N", 0.1667, 0.1667, 0.1233], ["N", 0.3333, 0.5, 0.1233], ["N", 0.5, 0.8333, 0.1233], ["N", 0.5, 0.3333, 0.1233], ["N", 0.6667, 0.6667, 0.1233], ["N", 0.8333, 1.0, 0.1233], ["N", 0.6667, 0.1667, 0.1233], ["N", 0.8333, 0.5, 0.1233], ["N", 0.0, 0.8333, 0.1233], ["N", 1.0, 0.3333, 0.1233], ["Ga", 0.1667, 0.6667, 0.1646], ["Ga", 0.3333, 1.0, 0.1646], ["Ga", 0.1667, 0.1667, 0.1646], ["Ga", 0.3333, 0.5, 0.1646], ["Ga", 0.5, 0.8333, 0.1646], ["Ga", 0.5, 0.3333, 0.1646], ["Ga", 0.6667, 0.6667, 0.1646], ["Ga", 0.8333, 1.0, 0.1646], ["Ga", 0.6667, 0.1667, 0.1646], ["Ga", 0.8333, 0.5, 0.1646], ["Ga", 0.0, 0.8333, 0.1646], ["Ga", 1.0, 0.3333, 0.1646], ["N", 0.0, 0.5, 0.1782], ["N", 0.1667, 0.8333, 0.1782], ["N", 0.0, 0.0, 0.1782], ["N", 0.1667, 0.3333, 0.1782], ["N", 0.3333, 0.6667, 0.1782], ["N", 0.3333, 0.1667, 0.1782], ["N", 0.5, 0.5, 0.1782], ["N", 0.6667, 0.8333, 0.1782], ["N", 0.5, 0.0, 0.1782], ["N", 0.6667, 0.3333, 0.1782], ["N", 0.8333, 0.6667, 0.1782], ["N", 0.8333, 0.1667, 0.1782], ["Ga", 0.0, 0.5, 0.2195], ["Ga", 0.1667, 0.8333, 0.2195], ["Ga", 0.0, 0.0, 0.2195], ["Ga", 0.1667, 0.3333, 0.2195], ["Ga", 0.3333, 0.6667, 0.2195], ["Ga", 0.3333, 0.1667, 0.2195], ["Ga", 0.5, 0.5, 0.2195], ["Ga", 0.6667, 0.8333, 0.2195], ["Ga", 0.5, 0.0, 0.2195], ["Ga", 0.6667, 0.3333, 0.2195], ["Ga", 0.8333, 0.6667, 0.2195], ["Ga", 0.8333, 0.1667, 0.2195], ["N", 0.1667, 0.6667, 0.233], ["N", 0.3333, 1.0, 0.233], ["N", 0.1667, 0.1667, 0.233], ["N", 0.3333, 0.5, 0.233], ["N", 0.5, 0.8333, 0.233], ["N", 0.5, 0.3333, 0.233], ["N", 0.6667, 0.6667, 0.233], ["N", 0.8333, 1.0, 0.233], ["N", 0.6667, 0.1667, 0.233], ["N", 0.8333, 0.5, 0.233], ["N", 0.0, 0.8333, 0.233], ["N", 1.0, 0.3333, 0.233], ["H", 0.3333, 1.0, 0.2546], ["H", 0.1667, 0.1667, 0.2546], ["H", 0.3333, 0.5, 0.2546], ["H", 0.5, 0.8333, 0.2546], ["H", 0.6667, 0.6667, 0.2546], ["H", 0.6667, 0.1667, 0.2546], ["H", 0.8333, 0.5, 0.2546], ["H", 0.0, 0.8333, 0.2546], ["H", 1.0, 0.3333, 0.2546], ["O", 0.1555, 0.9861, 0.9125], ["O", 0.2595, 0.4935, 0.9111], ["O", 0.3441, 0.6992, 0.8025], ["Hf", 0.6611, 0.0046, 0.6603], ["Ge", 0.4788, 0.3591, 0.9404], ["Hf", 0.8463, 0.4323, 0.9323], ["O", 0.6266, 0.6732, 0.79], ["O", 0.916, 0.1915, 0.8019], ["Hf", 0.5481, 0.7049, 0.6988], ["N", 0.8406, 0.6675, 0.6305], ["N", 0.3154, 0.6606, 0.9602], ["O", 0.9436, 0.3394, 0.9138], ["Ge", 0.6372, 0.6236, 0.754], ["Ge", 0.836, 0.9532, 0.725], ["N", 0.7229, 0.3577, 0.8839], ["O", 0.5338, 0.7929, 0.917], ["O", 0.257, 0.973, 0.6757], ["Hf", 0.3547, 0.1488, 0.7774], ["O", 0.4817, 0.3434, 0.6847], ["N", 0.3911, 0.1891, 0.9583], ["O", 0.1912, 0.4, 0.8072], ["O", 0.838, 0.1475, 0.963], ["O", 0.0066, 0.5126, 0.6308], ["N", 0.4814, 0.5328, 0.7318], ["Ge", 0.1478, 0.6885, 0.8731], ["O", 0.6696, 0.8163, 0.6321], ["O", 0.6237, 0.8091, 0.9651], ["Ge", 0.2982, 0.4895, 0.9473], ["Ge", 0.6873, 0.6715, 0.6419], ["Ge", 0.6869, 0.3472, 0.7567], ["O", 0.9894, 0.0922, 0.709], ["O", 0.0368, 0.9968, 0.6337], ["N", 0.8572, 0.5015, 0.6829], ["Hf", 0.2948, 0.3232, 0.8259], ["N", 0.4717, 0.5087, 0.9574], ["O", 0.1627, 0.3296, 0.961], ["Ge", 0.3159, 0.9985, 0.8367], ["Hf", 0.2357, 0.1674, 0.8889], ["Ge", 0.0146, 0.5268, 0.7001], ["N", 0.719, 0.7698, 0.7312], ["O", 0.0366, 0.0121, 0.9626], ["O", 0.6508, 0.4713, 0.9259], ["Hf", 0.4082, 0.6679, 0.885], ["Hf", 0.5363, 0.7734, 0.8135], ["Ge", 0.0193, 0.1693, 0.7774], ["N", 0.3372, 0.1849, 0.6328], ["O", 0.5156, 0.3631, 0.8564], ["O", 0.2983, 0.9794, 0.8003], ["O", 0.5637, 0.1919, 0.7754], ["O", 0.7157, 0.3334, 0.9623], ["N", 0.198, 0.3641, 0.6331], ["O", 0.1678, 0.8386, 0.9578], ["O", 0.799, 0.122, 0.6327], ["Hf", 0.1935, 0.5107, 0.6565], ["Hf", 0.6568, 0.3231, 0.6814], ["O", 0.0639, 0.1791, 0.9028], ["O", 0.4729, 0.8289, 0.6814], ["Hf", 0.9606, 0.1151, 0.9404], ["O", 0.6644, 0.6527, 0.6776], ["O", 0.9437, 0.3153, 0.8545], ["O", 0.374, 0.5465, 0.6754], ["O", 0.5274, 0.5151, 0.6293], ["Hf", 0.343, 0.0184, 0.9346], ["Hf", 0.6654, 0.7067, 0.9314], ["O", 0.0595, 0.5346, 0.7959], ["Ge", 0.0038, 0.4405, 0.7641], ["Hf", 0.686, 0.543, 0.8814], ["Hf", 0.9755, 0.8314, 0.9323], ["Ge", 0.1971, 0.016, 0.6447], ["O", 0.7478, 0.6173, 0.843], ["O", 0.5193, 0.7883, 0.8538], ["O", 0.7027, 0.3697, 0.6361], ["O", 0.6489, 0.1476, 0.6828], ["O", 0.5017, 0.0963, 0.8442], ["O", 0.2068, 0.8391, 0.8519], ["Hf", 0.3624, 0.3636, 0.6523], ["Hf", 0.0834, 0.3601, 0.8853], ["O", 0.9629, 0.5838, 0.8655], ["O", 0.818, 0.7097, 0.9612], ["O", 0.3609, 0.2125, 0.739], ["O", 0.7476, 0.3479, 0.8241], ["O", 0.1927, 0.8618, 0.6284], ["Ge", 0.4099, 0.3583, 0.7178], ["O", 0.4534, 0.5267, 0.8281], ["N", 0.2097, 0.5736, 0.8575], ["O", 0.0364, 0.5614, 0.7369], ["O", 0.217, 0.312, 0.8635], ["O", 0.6888, 0.5004, 0.7718], ["O", 0.7228, 0.9339, 0.6959], ["O", 0.8918, 0.0172, 0.7604], ["O", 0.3667, 0.3231, 0.9115], ["Ge", 0.4822, 0.8229, 0.9502], ["O", 0.4229, 0.1269, 0.8967], ["O", 0.8147, 0.7168, 0.9032], ["N", 0.2512, 0.7406, 0.9063], ["O", 0.3031, 0.6833, 0.6316], ["O", 0.4932, 0.9741, 0.6346], ["Ge", 0.2003, 0.5553, 0.8181], ["O", 0.1702, 0.1665, 0.7893], ["Hf", 0.3171, 0.8397, 0.6603], ["Ge", 0.1453, 0.6695, 0.94], ["Ge", 0.8517, 0.4038, 0.8555], ["O", 0.5454, 0.5987, 0.8939], ["O", 0.0742, 0.3167, 0.751], ["Ge", 0.0823, 0.2743, 0.711], ["O", 0.6245, 0.9706, 0.8022], ["O", 0.9844, 0.654, 0.9216], ["O", 0.2581, 0.1162, 0.8472], ["O", 0.8391, 0.9188, 0.927], ["O", 0.246, 0.2986, 0.6995], ["O", 0.6446, 0.357, 0.7228], ["O", 0.1609, 0.6635, 0.6813], ["Ge", 0.8688, 0.5316, 0.645], ["Ge", 0.5491, 0.231, 0.8701], ["N", 0.4747, 0.9743, 0.958], ["Hf", 0.7292, 0.1774, 0.8008], ["Hf", 0.6127, 0.5029, 0.8151], ["N", 0.0491, 0.3877, 0.6908], ["N", 0.8231, 0.3116, 0.765], ["O", 0.4436, 0.3113, 0.8017], ["N", 0.0175, 0.5202, 0.9599]]}, "structure_after_r2scan": {"lattice_angstrom": [[9.567, 5.524, 0.0], [-9.567, 5.524, 0.0], [0.0, 0.0, 47.327]], "sites_fractional": [["Ga", 0.0044, 0.4992, 0.5911], ["Ga", 0.1705, 0.8341, 0.5898], ["Ga", 0.0075, 0.0009, 0.5949], ["Ga", 0.1692, 0.3314, 0.5941], ["Ga", 0.3337, 0.669, 0.5932], ["Ga", 0.337, 0.1699, 0.5929], ["Ga", 0.5033, 0.5026, 0.5891], ["Ga", 0.6708, 0.8361, 0.5922], ["Ga", 0.5001, 0.9992, 0.5952], ["Ga", 0.6701, 0.3352, 0.5947], ["Ga", 0.8414, 0.6694, 0.5904], ["Ga", 0.8333, 0.1622, 0.5954], ["N", 0.1685, 0.6662, 0.578], ["N", 0.3399, 0.0038, 0.5789], ["N", 0.1689, 0.1673, 0.579], ["N", 0.3353, 0.5034, 0.5791], ["N", 0.5025, 0.8346, 0.5801], ["N", 0.5059, 0.3352, 0.5793], ["N", 0.672, 0.6701, 0.5784], ["N", 0.8399, 1.0, 0.5802], ["N", 0.6671, 0.1671, 0.5813], ["N", 0.8355, 0.4977, 0.5789], ["N", 0.0048, 0.8363, 0.5781], ["N", 0.9998, 0.3289, 0.5803], ["Ga", 0.1669, 0.6665, 0.5373], ["Ga", 0.3354, 0.0014, 0.538], ["Ga", 0.1665, 0.1666, 0.5383], ["Ga", 0.3324, 0.5004, 0.538], ["Ga", 0.5, 0.8338, 0.5385], ["Ga", 0.5009, 0.3324, 0.5379], ["Ga", 0.6677, 0.6679, 0.5373], ["Ga", 0.8353, 0.0006, 0.5387], ["Ga", 0.6665, 0.1665, 0.5393], ["Ga", 0.833, 0.4989, 0.5378], ["Ga", 0.0008, 0.8349, 0.5375], ["Ga", 0.9997, 0.3316, 0.5387], ["N", 0.0, 0.5, 0.5244], ["N", 0.1667, 0.8333, 0.5244], ["N", 0.0, 0.0, 0.5244], ["N", 0.1667, 0.3333, 0.5244], ["N", 0.3333, 0.6667, 0.5244], ["N", 0.3333, 0.1667, 0.5244], ["N", 0.5, 0.5, 0.5244], ["N", 0.6667, 0.8333, 0.5244], ["N", 0.5, 0.0, 0.5244], ["N", 0.6667, 0.3333, 0.5244], ["N", 0.8333, 0.6667, 0.5244], ["N", 0.8333, 0.1667, 0.5244], ["Ga", 0.0, 0.5, 0.4831], ["Ga", 0.1667, 0.8333, 0.4831], ["Ga", 0.0, 0.0, 0.4831], ["Ga", 0.1667, 0.3333, 0.4831], ["Ga", 0.3333, 0.6667, 0.4831], ["Ga", 0.3333, 0.1667, 0.4831], ["Ga", 0.5, 0.5, 0.4831], ["Ga", 0.6667, 0.8333, 0.4831], ["Ga", 0.5, 0.0, 0.4831], ["Ga", 0.6667, 0.3333, 0.4831], ["Ga", 0.8333, 0.6667, 0.4831], ["Ga", 0.8333, 0.1667, 0.4831], ["N", 0.1667, 0.6667, 0.4696], ["N", 0.3333, 1.0, 0.4696], ["N", 0.1667, 0.1667, 0.4696], ["N", 0.3333, 0.5, 0.4696], ["N", 0.5, 0.8333, 0.4696], ["N", 0.5, 0.3333, 0.4696], ["N", 0.6667, 0.6667, 0.4696], ["N", 0.8333, 1.0, 0.4696], ["N", 0.6667, 0.1667, 0.4696], ["N", 0.8333, 0.5, 0.4696], ["N", 0.0, 0.8333, 0.4696], ["N", 1.0, 0.3333, 0.4696], ["Ga", 0.1667, 0.6667, 0.4282], ["Ga", 0.3333, 1.0, 0.4282], ["Ga", 0.1667, 0.1667, 0.4282], ["Ga", 0.3333, 0.5, 0.4282], ["Ga", 0.5, 0.8333, 0.4282], ["Ga", 0.5, 0.3333, 0.4282], ["Ga", 0.6667, 0.6667, 0.4282], ["Ga", 0.8333, 1.0, 0.4282], ["Ga", 0.6667, 0.1667, 0.4282], ["Ga", 0.8333, 0.5, 0.4282], ["Ga", 0.0, 0.8333, 0.4282], ["Ga", 1.0, 0.3333, 0.4282], ["N", 0.0, 0.5, 0.4147], ["N", 0.1667, 0.8333, 0.4147], ["N", 0.0, 0.0, 0.4147], ["N", 0.1667, 0.3333, 0.4147], ["N", 0.3333, 0.6667, 0.4147], ["N", 0.3333, 0.1667, 0.4147], ["N", 0.5, 0.5, 0.4147], ["N", 0.6667, 0.8333, 0.4147], ["N", 0.5, 0.0, 0.4147], ["N", 0.6667, 0.3333, 0.4147], ["N", 0.8333, 0.6667, 0.4147], ["N", 0.8333, 0.1667, 0.4147], ["Ga", 0.0, 0.5, 0.3733], ["Ga", 0.1667, 0.8333, 0.3733], ["Ga", 0.0, 0.0, 0.3733], ["Ga", 0.1667, 0.3333, 0.3733], ["Ga", 0.3333, 0.6667, 0.3733], ["Ga", 0.3333, 0.1667, 0.3733], ["Ga", 0.5, 0.5, 0.3733], ["Ga", 0.6667, 0.8333, 0.3733], ["Ga", 0.5, 0.0, 0.3733], ["Ga", 0.6667, 0.3333, 0.3733], ["Ga", 0.8333, 0.6667, 0.3733], ["Ga", 0.8333, 0.1667, 0.3733], ["N", 0.1667, 0.6667, 0.3598], ["N", 0.3333, 1.0, 0.3598], ["N", 0.1667, 0.1667, 0.3598], ["N", 0.3333, 0.5, 0.3598], ["N", 0.5, 0.8333, 0.3598], ["N", 0.5, 0.3333, 0.3598], ["N", 0.6667, 0.6667, 0.3598], ["N", 0.8333, 1.0, 0.3598], ["N", 0.6667, 0.1667, 0.3598], ["N", 0.8333, 0.5, 0.3598], ["N", 0.0, 0.8333, 0.3598], ["N", 1.0, 0.3333, 0.3598], ["H", 0.3333, 1.0, 0.3383], ["H", 0.1667, 0.1667, 0.3383], ["H", 0.3333, 0.5, 0.3383], ["H", 0.5, 0.8333, 0.3383], ["H", 0.6667, 0.6667, 0.3383], ["H", 0.6667, 0.1667, 0.3383], ["H", 0.8333, 0.5, 0.3383], ["H", 0.0, 0.8333, 0.3383], ["H", 1.0, 0.3333, 0.3383], ["Ga", 0.9982, 0.5, 0.9987], ["Ga", 0.1635, 0.8322, 0.9999], ["Ga", 0.0015, 0.9989, 0.0011], ["Ga", 0.1579, 0.3279, 0.0012], ["Ga", 0.3245, 0.6638, 0.0018], ["Ga", 0.3384, 0.1712, 0.9983], ["Ga", 0.4936, 0.502, 0.9991], ["Ga", 0.6625, 0.8323, 0.003], ["Ga", 0.4957, 0.9999, 0.9983], ["Ga", 0.6698, 0.3325, 0.9996], ["Ga", 0.8266, 0.6668, 0.9994], ["Ga", 0.8272, 0.1635, 0.0005], ["N", 0.1623, 0.668, 0.0142], ["N", 0.3293, 0.0004, 0.0126], ["N", 0.1694, 0.1671, 0.0134], ["N", 0.3265, 0.4972, 0.0138], ["N", 0.4936, 0.8327, 0.0141], ["N", 0.503, 0.3388, 0.0125], ["N", 0.6603, 0.6634, 0.014], ["N", 0.833, 0.9972, 0.0141], ["N", 0.6604, 0.162, 0.0138], ["N", 0.8326, 0.5033, 0.0132], ["N", 0.9972, 0.8301, 0.0132], ["N", 0.9941, 0.3314, 0.0139], ["Ga", 0.1655, 0.6668, 0.0551], ["Ga", 0.3331, 0.0002, 0.0542], ["Ga", 0.1679, 0.167, 0.0547], ["Ga", 0.3328, 0.4996, 0.055], ["Ga", 0.4988, 0.834, 0.0551], ["Ga", 0.5008, 0.3343, 0.0541], ["Ga", 0.6659, 0.6654, 0.055], ["Ga", 0.8338, 0.0001, 0.0552], ["Ga", 0.6655, 0.1657, 0.0547], ["Ga", 0.8335, 0.5006, 0.0543], ["Ga", 0.9996, 0.8324, 0.0547], ["Ga", 0.9991, 0.3335, 0.0548], ["N", 0.0, 0.5, 0.0684], ["N", 0.1667, 0.8333, 0.0684], ["N", 0.0, 0.0, 0.0684], ["N", 0.1667, 0.3333, 0.0684], ["N", 0.3333, 0.6667, 0.0684], ["N", 0.3333, 0.1667, 0.0684], ["N", 0.5, 0.5, 0.0684], ["N", 0.6667, 0.8333, 0.0684], ["N", 0.5, 0.0, 0.0684], ["N", 0.6667, 0.3333, 0.0684], ["N", 0.8333, 0.6667, 0.0684], ["N", 0.8333, 0.1667, 0.0684], ["Ga", 0.0, 0.5, 0.1098], ["Ga", 0.1667, 0.8333, 0.1098], ["Ga", 0.0, 0.0, 0.1098], ["Ga", 0.1667, 0.3333, 0.1098], ["Ga", 0.3333, 0.6667, 0.1098], ["Ga", 0.3333, 0.1667, 0.1098], ["Ga", 0.5, 0.5, 0.1098], ["Ga", 0.6667, 0.8333, 0.1098], ["Ga", 0.5, 0.0, 0.1098], ["Ga", 0.6667, 0.3333, 0.1098], ["Ga", 0.8333, 0.6667, 0.1098], ["Ga", 0.8333, 0.1667, 0.1098], ["N", 0.1667, 0.6667, 0.1233], ["N", 0.3333, 1.0, 0.1233], ["N", 0.1667, 0.1667, 0.1233], ["N", 0.3333, 0.5, 0.1233], ["N", 0.5, 0.8333, 0.1233], ["N", 0.5, 0.3333, 0.1233], ["N", 0.6667, 0.6667, 0.1233], ["N", 0.8333, 1.0, 0.1233], ["N", 0.6667, 0.1667, 0.1233], ["N", 0.8333, 0.5, 0.1233], ["N", 0.0, 0.8333, 0.1233], ["N", 1.0, 0.3333, 0.1233], ["Ga", 0.1667, 0.6667, 0.1646], ["Ga", 0.3333, 1.0, 0.1646], ["Ga", 0.1667, 0.1667, 0.1646], ["Ga", 0.3333, 0.5, 0.1646], ["Ga", 0.5, 0.8333, 0.1646], ["Ga", 0.5, 0.3333, 0.1646], ["Ga", 0.6667, 0.6667, 0.1646], ["Ga", 0.8333, 1.0, 0.1646], ["Ga", 0.6667, 0.1667, 0.1646], ["Ga", 0.8333, 0.5, 0.1646], ["Ga", 0.0, 0.8333, 0.1646], ["Ga", 1.0, 0.3333, 0.1646], ["N", 0.0, 0.5, 0.1782], ["N", 0.1667, 0.8333, 0.1782], ["N", 0.0, 0.0, 0.1782], ["N", 0.1667, 0.3333, 0.1782], ["N", 0.3333, 0.6667, 0.1782], ["N", 0.3333, 0.1667, 0.1782], ["N", 0.5, 0.5, 0.1782], ["N", 0.6667, 0.8333, 0.1782], ["N", 0.5, 0.0, 0.1782], ["N", 0.6667, 0.3333, 0.1782], ["N", 0.8333, 0.6667, 0.1782], ["N", 0.8333, 0.1667, 0.1782], ["Ga", 0.0, 0.5, 0.2195], ["Ga", 0.1667, 0.8333, 0.2195], ["Ga", 0.0, 0.0, 0.2195], ["Ga", 0.1667, 0.3333, 0.2195], ["Ga", 0.3333, 0.6667, 0.2195], ["Ga", 0.3333, 0.1667, 0.2195], ["Ga", 0.5, 0.5, 0.2195], ["Ga", 0.6667, 0.8333, 0.2195], ["Ga", 0.5, 0.0, 0.2195], ["Ga", 0.6667, 0.3333, 0.2195], ["Ga", 0.8333, 0.6667, 0.2195], ["Ga", 0.8333, 0.1667, 0.2195], ["N", 0.1667, 0.6667, 0.233], ["N", 0.3333, 1.0, 0.233], ["N", 0.1667, 0.1667, 0.233], ["N", 0.3333, 0.5, 0.233], ["N", 0.5, 0.8333, 0.233], ["N", 0.5, 0.3333, 0.233], ["N", 0.6667, 0.6667, 0.233], ["N", 0.8333, 1.0, 0.233], ["N", 0.6667, 0.1667, 0.233], ["N", 0.8333, 0.5, 0.233], ["N", 0.0, 0.8333, 0.233], ["N", 1.0, 0.3333, 0.233], ["H", 0.3333, 1.0, 0.2546], ["H", 0.1667, 0.1667, 0.2546], ["H", 0.3333, 0.5, 0.2546], ["H", 0.5, 0.8333, 0.2546], ["H", 0.6667, 0.6667, 0.2546], ["H", 0.6667, 0.1667, 0.2546], ["H", 0.8333, 0.5, 0.2546], ["H", 0.0, 0.8333, 0.2546], ["H", 1.0, 0.3333, 0.2546], ["O", 0.1469, 0.9761, 0.9125], ["O", 0.25, 0.4821, 0.9108], ["O", 0.3378, 0.6825, 0.8018], ["Hf", 0.6569, 0.9952, 0.66], ["Ge", 0.469, 0.3502, 0.9404], ["Hf", 0.8391, 0.4214, 0.9324], ["O", 0.6239, 0.6595, 0.7898], ["O", 0.9074, 0.1756, 0.8015], ["Hf", 0.5432, 0.6965, 0.6991], ["N", 0.8371, 0.662, 0.6305], ["N", 0.3082, 0.6535, 0.96], ["O", 0.9363, 0.3264, 0.9142], ["Ge", 0.6338, 0.6111, 0.7538], ["Ge", 0.8311, 0.9424, 0.7249], ["N", 0.7136, 0.3447, 0.8833], ["O", 0.5238, 0.7832, 0.9166], ["O", 0.2513, 0.9649, 0.6758], ["Hf", 0.3491, 0.1356, 0.7771], ["O", 0.4765, 0.3354, 0.6848], ["N", 0.3844, 0.1821, 0.9588], ["O", 0.1835, 0.385, 0.8072], ["O", 0.8291, 0.138, 0.963], ["O", 0.0028, 0.5068, 0.6308], ["N", 0.4771, 0.5229, 0.7317], ["Ge", 0.1374, 0.6757, 0.8726], ["O", 0.6669, 0.8112, 0.632], ["O", 0.6168, 0.8016, 0.9649], ["Ge", 0.2899, 0.4824, 0.947], ["Ge", 0.6845, 0.6663, 0.6419], ["Ge", 0.6808, 0.3306, 0.7561], ["O", 0.9809, 0.0819, 0.708], ["O", 0.0354, 0.9928, 0.6335], ["N", 0.8517, 0.4919, 0.6826], ["Hf", 0.2901, 0.3107, 0.8259], ["N", 0.4639, 0.5013, 0.9571], ["O", 0.1548, 0.3231, 0.9611], ["Ge", 0.3064, 0.9846, 0.8364], ["Hf", 0.2257, 0.1555, 0.8885], ["Ge", 0.0086, 0.5182, 0.7], ["N", 0.7153, 0.7589, 0.7312], ["O", 0.0275, 0.0066, 0.9621], ["O", 0.6411, 0.4583, 0.9257], ["Hf", 0.3987, 0.6571, 0.8847], ["Hf", 0.5294, 0.7573, 0.813], ["Ge", 0.0159, 0.1579, 0.7776], ["N", 0.3371, 0.1789, 0.6328], ["O", 0.501, 0.3467, 0.8572], ["O", 0.292, 0.9659, 0.8], ["O", 0.5567, 0.1759, 0.7748], ["O", 0.7109, 0.3264, 0.9627], ["N", 0.1967, 0.3579, 0.633], ["O", 0.1596, 0.8308, 0.9578], ["O", 0.7944, 0.1144, 0.6324], ["Hf", 0.1902, 0.5016, 0.6567], ["Hf", 0.651, 0.313, 0.6809], ["O", 0.0527, 0.1658, 0.9018], ["O", 0.4673, 0.8193, 0.6809], ["Hf", 0.9498, 0.1058, 0.9395], ["O", 0.6591, 0.6452, 0.6775], ["O", 0.9333, 0.3032, 0.8542], ["O", 0.3696, 0.5364, 0.6755], ["O", 0.5245, 0.51, 0.629], ["Hf", 0.3342, 0.0122, 0.9351], ["Hf", 0.6565, 0.6984, 0.931], ["O", 0.0521, 0.5204, 0.7953], ["Ge", 0.9962, 0.4255, 0.7637], ["Hf", 0.6732, 0.5295, 0.8814], ["Hf", 0.9655, 0.8211, 0.9315], ["Ge", 0.195, 0.0101, 0.6447], ["O", 0.7377, 0.5998, 0.8431], ["O", 0.5116, 0.7724, 0.8533], ["O", 0.6989, 0.364, 0.6356], ["O", 0.6491, 0.1407, 0.6824], ["O", 0.4914, 0.0809, 0.8446], ["O", 0.1934, 0.8259, 0.8515], ["Hf", 0.3623, 0.3578, 0.6521], ["Hf", 0.0741, 0.3475, 0.8849], ["O", 0.9537, 0.5714, 0.8646], ["O", 0.8108, 0.7011, 0.9609], ["O", 0.359, 0.2042, 0.7389], ["O", 0.737, 0.3359, 0.8234], ["O", 0.1898, 0.8563, 0.6282], ["Ge", 0.4026, 0.3483, 0.7177], ["O", 0.449, 0.5131, 0.827], ["N", 0.2011, 0.5618, 0.857], ["O", 0.0279, 0.5484, 0.737], ["O", 0.2096, 0.3014, 0.8632], ["O", 0.6829, 0.4851, 0.771], ["O", 0.7146, 0.922, 0.6962], ["O", 0.895, 0.0049, 0.7599], ["O", 0.3529, 0.3086, 0.912], ["Ge", 0.475, 0.816, 0.95], ["O", 0.4146, 0.1157, 0.8973], ["O", 0.8031, 0.7047, 0.9029], ["N", 0.2414, 0.7271, 0.9056], ["O", 0.2972, 0.6751, 0.6316], ["O", 0.4896, 0.9671, 0.6346], ["Ge", 0.1921, 0.5408, 0.8177], ["O", 0.1666, 0.155, 0.7893], ["Hf", 0.3118, 0.8308, 0.6602], ["Ge", 0.1377, 0.662, 0.9396], ["Ge", 0.8416, 0.3922, 0.8549], ["O", 0.5339, 0.5862, 0.8941], ["O", 0.069, 0.305, 0.7509], ["Ge", 0.0745, 0.2637, 0.7108], ["O", 0.6167, 0.9554, 0.8019], ["O", 0.976, 0.6448, 0.921], ["O", 0.2482, 0.1018, 0.847], ["O", 0.8293, 0.9087, 0.9263], ["O", 0.2387, 0.2882, 0.6997], ["O", 0.6418, 0.3429, 0.7221], ["O", 0.1554, 0.6558, 0.6815], ["Ge", 0.8647, 0.5256, 0.645], ["Ge", 0.539, 0.2168, 0.8704], ["N", 0.4668, 0.967, 0.9579], ["Hf", 0.7212, 0.1626, 0.8007], ["Hf", 0.6084, 0.4875, 0.8143], ["N", 0.0446, 0.3797, 0.6908], ["N", 0.8162, 0.2946, 0.7647], ["O", 0.4387, 0.2949, 0.802], ["N", 0.0098, 0.5135, 0.9598]]}, "definitions": "The barrier for holes is the channel's valence edge less the insulator's, and that for electrons is the insulator's conduction edge less the channel's. By our own rule, the glass's valence edge passes over one filled level for every 20 anions, which in oxides usually puts it 0.2 to 0.7 eV under the highest, and with nitrogen can put it further. Its conduction edge passes over up to as many empty levels that are spread over fewer than ten atoms.", "run_times": ["r²SCAN and HSE06 on the channel's crystal (4 atoms): 11 s on 16 vCPUs (Intel Xeon).", "melt, quench and vibrations of the glass with PET-MAD, 6 runs (107 atoms): 1,203 to 3,453 s each on 4 vCPUs (AMD EPYC, Intel Xeon).", "r²SCAN relaxation of the glass in the DFT code, 6 runs (107 atoms): 319 to 1,498 s each on 16 vCPUs (Intel Xeon).", "levels of the glass in the DFT code, once with HSE06 and twice with dielectric-dependent PBE0, 6 runs (107 atoms): 570 to 1,308 s each on 16 vCPUs (Intel Xeon).", "melt and quench of the insulator on the channel with PET-MAD, 10 runs (289 atoms): 1,263 to 2,540 s each on 16 vCPUs (AMD EPYC).", "r²SCAN relaxation of the stack in the DFT code, 10 runs (379 atoms): 479 to 1,422 s each on 16 vCPUs (Intel Xeon)."]}